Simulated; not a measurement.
{"formula": "Sc6Ag5Au", "space_group": "Cmmm", "property": "Bader charges", "method": {"name": "r²SCAN, with Bader's analysis of the density", "program": "our DFT code", "known_error": "In our tests on over 100 crystals, our DFT code's and VASP's mean charges of an element differed by 0.01 e in the median, and by about 0.3 e at most, in perchlorates, where our DFT code's match a calculation with all the electrons."}, "notes": ["Sites are numbered by element in the order of the structure's list, and are given only where an element's atoms differ by 0.05 e or more.", "A Bader charge is not an oxidation state: in a salt it's usually smaller, and in an alloy it also counts how the atoms share the space.", "Our own script averages the atoms' charges, and gives any maximum of the density on a bond between two like atoms of a non-metal or metalloid to those atoms.", "Electrons between the atoms, as in an electride, count as an atom's unless the density has a maximum there.", "The values leave out spin–orbit coupling."], "values": {"mean_charges_e": {"Sc": 1.57, "Ag": -1.48, "Au": -2.03}, "charges_of_unlike_sites_e": {"Ag1": -1.44, "Ag2": -1.55, "Ag3": -1.42}, "mean_basin_volumes_Å3": {"Sc": 11.9, "Ag": 27.1, "Au": 30.7}}, "structure": {"cell": {"a": 4.82, "b": 14.474, "c": 6.812}, "sites": [["Sc", "4k", 0, 0, 0.2544], ["Sc", "8n", 0, 0.3351, 0.2504], ["Ag", "2b", 0.5, 0, 0], ["Ag", "4i", 0, 0.1656, 0], ["Ag", "4j", 0, 0.1715, 0.5], ["Au", "2c", 0.5, 0, 0.5]], "relaxed_in": "r²SCAN", "starting_structure": "a calculated one from the Alexandria database"}, "ground_state": {"method": "r²SCAN", "program": "our DFT code", "energy_above_hull_meV_per_atom": 12, "magnetic_order": "none"}, "run_times": {"this_property": ["Our DFT code, r²SCAN single point with Bader charges (12 atoms, 420 k-points): 15 s on 16 vCPUs (AMD EPYC)."]}}